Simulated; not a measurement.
{"formula": "ScSe2", "space_group": "P-1", "property": "surface energy and band edges", "of": {"face": "(0 1 0)", "termination": "Se, with Se at 0.50 Å and Sc at 1.39 Å beneath it as cut"}, "method": {"name": "r²SCAN+rVV10 on a slab, with HSE06 for the band edges that are marked so", "program": "dft", "known_error": "In our tests on ten faces, ionisation energies were on average 0.4 eV off in HSE06 and 0.8 in r²SCAN, and up to 1.1 and 1.7 too low (MgO), and seven faces' affinities 0.3 and 0.4 eV off on average, and up to 0.9 and 1.2; the surface energy is untested."}, "notes": ["Layers, chains or molecules can stay where the learned potential left them, with forces under the limit, so the outer atoms' moves are unsure.", "The cut breaks no bond between nearest neighbours.", "The slab is bare and stoichiometric. A learned potential (PET-OMat) chose its cut and starting positions, from which r²SCAN+rVV10 relaxed it, with its middle held. A reconstruction may have been missed.", "The remaining notes are on the crystal's structure and ground state.", "The gap in r²SCAN+rVV10 is typically 20 to 30% too narrow, by our tests."], "structure": {"cell": {"a": 3.852, "b": 5.966, "c": 7.122, "alpha": 69.81, "beta": 82.59, "gamma": 81.03}, "sites": [["Sc", "2i", 0.1973, 0.4657, 0.2272], ["Se", "2i", 0.2119, 0.7845, 0.8686], ["Se", "2i", 0.4061, 0.3044, 0.614]], "relaxed_in": "r²SCAN+rVV10", "starting_structure": "a calculated one from the Alexandria database", "slab": {"atoms": 24, "thickness_A": 22.2, "surface_cell": {"a": 3.85, "b": 7.12, "gamma": 97.4}}}, "values": {"surface_energy_J_per_m2": 0.18, "cleavage_energy_meV_per_A2": 22.7, "ionisation_energy_eV": 6.12, "electron_affinity_eV": 4.97, "ionisation_energy_hse06_eV": 6.31, "electron_affinity_hse06_eV": 4.68, "gap_at_face_eV": 1.15, "tensile_surface_stress_averaged_over_directions_N_per_m": 0.1, "outer_atoms_move_out_from_slab_middle_A": {"Se": -0.02}}, "ground_state": {"method": "r²SCAN+rVV10", "program": "dft", "energy_above_hull_meV_per_atom": 107, "magnetic_order": "none"}, "notes_on_the_results": {"notes": ["The remaining notes are on the crystal's structure and ground state.", "Another structure of this formula, one from Alexandria in space group C2/m, lies 53 meV per atom below the crystal."]}, "run_times": {"this_property": ["The learned potential PET-OMat, first guess at the structure, which DFT may not use (6 atoms): 12 s on 4 vCPUs (AMD EPYC).", "The learned potential PET-OMat, screening and relaxations of candidate slabs (at most 128 atoms, 15 faces): 4.7 min on 16 vCPUs (AMD EPYC).", "r²SCAN+rVV10 relaxation in a fixed cell, 2 runs (15 k-points, cell with vacuum): 12 s (18 atoms, 6 steps) and 28 s (24 atoms, 4 steps) on 16 vCPUs.", "r²SCAN+rVV10 single point, 2 runs (18 k-points, cell with vacuum): 13 s (18 atoms) and 18 s (24 atoms) on 16 vCPUs (Intel Xeon).", "r²SCAN+rVV10 single point, 2 runs: 13 s (6 atoms, 90 k-points) and 26 s (18 atoms, 8 k-points, cell with vacuum) on 4 vCPUs (Intel Xeon).", "r²SCAN+rVV10 single point with band energies (24 atoms, 18 k-points, bands at 35 k-points, cell with vacuum): 38 s on 16 vCPUs (Intel Xeon).", "r²SCAN+rVV10 single point with band energies, 2 runs (6 atoms, bands at 1 k-point): 12 s (112 k-points) and 17 s (64 k-points) on 4 vCPUs (Intel Xeon).", "HSE06 single point with band energies (6 atoms, 112 k-points, bands at 7 k-points): 24 s on 16 vCPUs (AMD EPYC).", "HSE06 single point (18 atoms, 8 k-points, cell with vacuum): 52 s on 16 vCPUs (Intel Xeon).", "Together these used 2.2 vCPU-hours."]}}